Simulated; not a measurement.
{"material": "amorphous SiO₂/largely crystalline HfO₂ with an oxide layer of 75% B and 25% Hg", "family": "dipole layers between amorphous silica and largely crystalline hafnia", "design": {"dopant": "Hg", "codopant": "B", "share": 75}, "added_cations_1e14_per_cm2": {"B": 5.44, "Hg": 1.81}, "method": "Learned potentials made this structure. NEP89 quenched the two films, and PET-MAD relaxed them, and then, with every mass set to 25 u, melted the middle of the stack at 5000 K, held it at 3200 K for 4.5 ps, cooled it to 1400 K in 9 ps and then to 100 K, and relaxed it. r²SCAN at 500 eV (PAW, Γ point, dipole correction) then relaxed it for up to 12 steps, towards 0.12 eV/Å. Atoms tagged 0 stayed where the potentials put them, and those tagged 2 moved as one body. The undoped stacks' and crystalline oxides' values were calculated beforehand in the DFT code, with the same PAW files. A threshold shift is the vacuum step of a blank, which is the same stack with a layer of HfO₂, less this stack's.", "check_against_measurements": "This method missed its check: for six elements, differences between mean shifts were 0.32 V off, where 0.25 was allowed and predicting no change gives 0.44. That supports a large change's direction, and not its size. The other quantities are unchecked. No measured shift was compared for B. No measured shift was compared for Hg.", "limits": "There is no silicon channel, gate metal or fixed charge, and the layer was put at the interface by hand. The potentials have no explicit long-range electrostatics. PET-MAD's energies favour large dipoles more than r²SCAN's do, so it probably exaggerates differences between layers. The slab's free faces can set its gap. The melt's height is fixed by an assumed volume for each oxide, which the added thickness mostly repeats.", "note": "This is one small glass. Its step scatters from glass to glass by 0.6 to 1.2 V, depending on the layer, so only the mean of many is a prediction. A state's shares are as the DFT code divides it among the atoms, and another division would give other shares.", "zero_of_the_shifts": "The blank only adds HfO₂ to HfO₂, which should shift nothing, yet its vacuum step lies 0.26 ± 0.05 V from that of the stack with no layer, for an unknown cause. So the zero of these shifts is unsure by about that much, and those from the blank were mostly more negative than the measured ones.", "threshold_shift_of_all_cells_V": {"mean": -0.563, "standard_error": 0.1, "cells": 96, "mean_from_the_stack_with_no_layer": -0.303}, "r2SCAN": {"vacuum_step_hafnia_less_silica_eV": -0.254, "slab_gap_eV": 0.505, "highest_filled_state_shares": {"O": 0.93, "Si": 0.0, "Hf": 0.05, "B": 0.0, "Hg": 0.02}, "lowest_empty_state_shares": {"O": 0.42, "Si": 0.01, "Hf": 0.01, "B": 0.0, "Hg": 0.55}, "threshold_shift_V": -0.2, "largest_force_left_eV_per_angstrom": 1.197, "dopants": {"B": {"effective_coordination_number": 2.97, "oxygen_bond_angstrom": 1.369, "share_of_its_oxygens_on_Si": 0.5, "share_of_its_oxygens_on_Hf": 0.44}, "Hg": {"effective_coordination_number": 4.44, "oxygen_bond_angstrom": 2.371, "share_of_its_oxygens_on_Si": 0.4, "share_of_its_oxygens_on_Hf": 0.8}}, "Si_O_Si_bridges": 42, "oxygens_on_one_Si": 12, "O_O_bonds": 0}, "structure_from_the_learned_potentials": {"cell_angstrom": [10.5, 10.5, 29.0], "elements": "O O Si Si Si O O O Si O O Si O O Si O Si O Si Si O O O O O Si O Si O O O O Si O Si Si O O Si O O O O Si O O O O O O Si O O Si O O O O O O Si O Si O Si Si O O O Si Si O O O O O O O Hf O O Hf O Hf O Hf Hf O Hf O Hf Hf O O Hf O O O Hf O O O O O O Hf O O Hf O O Hf O O Hf O Hf O Hf O Hf Hf Hf O Hf O Hf O O O Hf O O O O O O O O O Hf O O Hf O O O B O O B O B Hg O B O O O O B Hg B", "tags": "1110001110011001101110100001111000000010001001111010111100111110101110002211112111212211122112112221222112211121111121111221221112121211221111121111111111111111111", "positions_angstrom": [[5.286, 0.4, 11.759], [10.205, 1.275, 9.818], [0.802, 6.815, 10.947], [5.177, 0.056, 6.929], [10.236, 8.836, 7.315], [8.065, 0.122, 8.628], [10.188, 4.962, 13.642], [2.927, 10.203, 10.253], [8.234, 1.842, 14.567], [1.141, 4.42, 7.709], [4.697, 5.555, 5.749], [0.851, 4.309, 12.673], [6.673, 3.815, 12.991], [2.021, 5.082, 5.344], [1.091, 3.98, 6.142], [1.492, 8.219, 11.387], [4.492, 0.158, 13.198], [6.965, 6.523, 6.892], [9.289, 10.435, 9.648], [4.843, 4.896, 9.552], [1.144, 6.469, 9.393], [5.476, 10.496, 8.492], [8.086, 6.819, 9.262], [4.266, 1.364, 6.53], [8.49, 2.088, 6.899], [3.159, 6.142, 5.874], [2.283, 10.496, 5.559], [5.007, 0.004, 10.127], [1.331, 5.504, 11.711], [1.983, 2.282, 10.396], [5.105, 6.407, 10.022], [9.384, 10.019, 6.519], [2.674, 8.983, 6.072], [4.204, 9.258, 6.65], [2.622, 1.268, 6.542], [8.585, 3.684, 6.556], [8.774, 4.814, 7.736], [2.877, 6.382, 7.462], [2.847, 1.248, 9.547], [6.706, 0.15, 6.323], [2.934, 7.616, 5.19], [1.292, 8.655, 6.904], [2.093, 3.842, 13.523], [8.154, 0.487, 7.05], [1.854, 2.555, 5.964], [8.547, 10.424, 11.123], [3.228, 4.686, 9.384], [5.354, 9.957, 14.364], [5.581, 3.901, 10.593], [9.471, 7.399, 7.122], [6.954, 3.656, 11.421], [7.084, 4.106, 5.965], [7.108, 7.265, 11.566], [0.627, 1.744, 11.079], [5.326, 8.904, 10.356], [4.662, 7.298, 12.418], [10.009, 3.853, 5.709], [5.543, 4.683, 8.112], [3.184, 9.706, 12.823], [9.717, 6.92, 11.25], [8.248, 6.413, 10.814], [8.04, 4.81, 11.01], [2.111, 9.686, 11.644], [2.164, 1.002, 8.102], [5.56, 7.51, 11.114], [2.068, 5.464, 8.525], [0.116, 3.005, 11.941], [4.381, 1.569, 9.769], [4.952, 3.924, 14.665], [8.352, 6.4, 7.755], [6.032, 5.204, 6.639], [10.206, 9.215, 8.896], [9.316, 3.262, 22.165], [1.81, 10.123, 21.546], [7.22, 10.19, 19.436], [9.422, 2.986, 14.733], [3.021, 5.412, 16.214], [3.827, 9.092, 19.964], [3.253, 8.523, 21.995], [1.175, 8.582, 19.263], [7.402, 4.19, 19.918], [10.444, 2.093, 16.707], [9.894, 8.607, 23.81], [5.734, 3.566, 20.867], [1.841, 1.528, 23.471], [3.022, 1.487, 21.808], [3.152, 2.948, 14.912], [4.857, 5.534, 21.07], [8.106, 7.296, 17.498], [4.07, 3.305, 21.961], [8.627, 1.344, 21.96], [7.884, 0.491, 17.729], [0.748, 5.872, 17.766], [6.751, 4.679, 22.705], [5.816, 10.315, 20.908], [7.532, 5.391, 17.227], [9.707, 6.957, 21.924], [7.153, 7.67, 23.736], [5.878, 6.543, 22.784], [6.838, 2.551, 14.958], [9.821, 10.098, 21.67], [1.445, 3.479, 21.671], [1.922, 8.575, 23.625], [6.757, 1.928, 21.418], [9.239, 7.377, 19.064], [0.567, 6.849, 23.385], [1.664, 6.739, 21.686], [2.295, 0.147, 18.18], [5.556, 8.758, 15.974], [2.084, 4.827, 19.926], [1.833, 4.954, 23.694], [4.154, 1.297, 18.114], [4.571, 9.981, 17.331], [4.903, 3.958, 18.877], [2.938, 4.652, 18.092], [1.938, 1.704, 20.102], [8.66, 5.167, 21.926], [5.666, 7.266, 14.627], [0.44, 3.292, 19.928], [1.443, 1.959, 15.525], [0.553, 6.656, 19.63], [2.964, 5.1, 21.986], [0.453, 3.311, 23.366], [4.629, 1.403, 20.084], [8.323, 8.466, 22.331], [9.836, 1.346, 23.653], [0.764, 0.092, 19.594], [9.939, 5.008, 20.273], [10.338, 4.597, 16.021], [7.32, 10.26, 22.329], [3.047, 8.679, 18.226], [9.857, 5.137, 23.706], [1.052, 3.207, 18.042], [5.337, 8.315, 21.548], [7.407, 6.832, 21.355], [8.621, 2.609, 17.762], [3.882, 6.69, 23.046], [4.248, 10.447, 22.233], [0.97, 0.343, 11.87], [7.511, 9.215, 16.662], [6.989, 3.727, 18.031], [8.756, 0.893, 15.741], [10.05, 0.419, 17.934], [0.628, 10.196, 23.259], [7.576, 2.164, 11.087], [8.241, 1.117, 13.129], [3.42, 6.64, 14.257], [4.632, 7.06, 13.766], [3.52, 2.822, 17.004], [3.559, 7.82, 16.293], [6.088, 3.454, 14.194], [3.081, 6.67, 18.661], [9.926, 4.265, 14.761], [5.449, 6.715, 19.44], [6.044, 7.557, 17.708], [3.321, 6.608, 15.629], [3.907, 1.525, 13.807], [9.816, 1.628, 20.258], [9.674, 6.88, 16.263], [6.196, 1.701, 17.696], [8.076, 1.072, 11.773], [10.126, 8.883, 14.256], [10.429, 5.845, 16.672]]}, "structure_after_r2SCAN": {"cell_angstrom": [10.5, 10.5, 29.0], "elements": "O O Si Si Si O O O Si O O Si O O Si O Si O Si Si O O O O O Si O Si O O O O Si O Si Si O O Si O O O O Si O O O O O O Si O O Si O O O O O O Si O Si O Si Si O O O Si Si O O O O O O O Hf O O Hf O Hf O Hf Hf O Hf O Hf Hf O O Hf O O O Hf O O O O O O Hf O O Hf O O Hf O O Hf O Hf O Hf O Hf Hf Hf O Hf O Hf O O O Hf O O O O O O O O O Hf O O Hf O O O B O O B O B Hg O B O O O O B Hg B", "tags": "1110001110011001101110100001111000000010001001111010111100111110101110002211112111212211122112112221222112211121111121111221221112121211221111121111111111111111111", "positions_angstrom": [[5.362, 0.181, 11.704], [10.202, 1.208, 9.78], [0.7, 6.734, 10.996], [5.177, 0.056, 6.929], [10.236, 8.836, 7.315], [8.065, 0.122, 8.628], [9.946, 4.674, 13.601], [2.673, 10.092, 10.218], [8.017, 1.614, 14.497], [1.141, 4.42, 7.709], [4.697, 5.555, 5.749], [0.652, 4.146, 12.624], [6.634, 3.619, 12.975], [2.021, 5.082, 5.344], [1.091, 3.98, 6.142], [1.326, 8.141, 11.5], [4.494, -0.085, 13.106], [6.965, 6.523, 6.892], [9.284, 10.396, 9.624], [4.825, 4.817, 9.532], [1.136, 6.424, 9.454], [5.476, 10.496, 8.492], [8.055, 6.833, 9.263], [4.266, 1.364, 6.53], [8.49, 2.088, 6.899], [3.159, 6.142, 5.874], [2.283, 10.496, 5.559], [4.999, -0.084, 10.081], [1.159, 5.405, 11.767], [1.938, 2.198, 10.466], [5.236, 6.302, 9.956], [9.384, 10.019, 6.519], [2.674, 8.983, 6.072], [4.204, 9.258, 6.65], [2.622, 1.268, 6.542], [8.585, 3.684, 6.556], [8.774, 4.814, 7.736], [2.877, 6.382, 7.462], [2.742, 1.131, 9.593], [6.706, 0.15, 6.323], [2.934, 7.616, 5.19], [1.292, 8.655, 6.904], [1.861, 3.504, 13.405], [8.154, 0.487, 7.05], [1.854, 2.555, 5.964], [8.491, 10.36, 11.086], [3.21, 4.675, 9.392], [5.37, 9.566, 14.184], [5.49, 3.78, 10.58], [9.471, 7.399, 7.122], [6.875, 3.591, 11.396], [7.084, 4.106, 5.965], [7.026, 7.368, 11.576], [0.551, 1.67, 11.082], [5.106, 8.789, 10.228], [4.452, 7.138, 12.239], [10.009, 3.853, 5.709], [5.543, 4.683, 8.112], [3.13, 9.564, 12.74], [9.608, 6.88, 11.294], [8.141, 6.422, 10.812], [7.869, 4.839, 11.025], [1.975, 9.607, 11.638], [2.164, 1.002, 8.102], [5.448, 7.446, 11.037], [2.068, 5.464, 8.525], [-0.106, 2.937, 11.786], [4.281, 1.416, 9.855], [4.804, 3.722, 14.526], [8.352, 6.4, 7.755], [6.032, 5.204, 6.639], [10.206, 9.215, 8.896], [9.061, 2.498, 21.902], [1.555, 9.359, 21.284], [6.971, 9.443, 19.116], [9.338, 2.559, 14.58], [2.806, 4.752, 15.916], [3.736, 8.501, 19.634], [2.998, 7.759, 21.732], [1.074, 7.822, 19.116], [7.197, 3.441, 19.718], [10.371, 1.438, 16.49], [9.64, 7.842, 23.547], [5.49, 2.845, 20.672], [1.586, 0.764, 23.208], [2.767, 0.722, 21.546], [3.017, 2.653, 14.778], [4.6, 4.784, 20.815], [7.986, 6.685, 17.2], [3.815, 2.541, 21.698], [8.372, 0.579, 21.698], [7.733, -0.077, 17.54], [0.715, 5.39, 17.649], [6.496, 3.915, 22.443], [5.572, 9.624, 20.63], [7.428, 4.781, 17.053], [9.452, 6.192, 21.661], [6.898, 6.905, 23.474], [5.623, 5.779, 22.522], [6.723, 2.442, 14.988], [9.566, 9.334, 21.407], [1.191, 2.714, 21.409], [1.667, 7.81, 23.362], [6.492, 1.146, 21.144], [9.007, 6.781, 18.837], [0.312, 6.085, 23.122], [1.409, 5.974, 21.424], [2.059, -0.548, 17.922], [5.324, 8.106, 15.9], [1.866, 4.168, 19.695], [1.578, 4.189, 23.432], [3.921, 0.683, 17.878], [4.289, 9.398, 17.02], [4.746, 3.253, 18.626], [2.827, 4.098, 17.951], [1.656, 0.957, 19.838], [8.406, 4.402, 21.663], [5.57, 6.864, 14.324], [0.162, 2.524, 19.691], [1.362, 1.533, 15.28], [0.205, 5.966, 19.54], [2.709, 4.335, 21.723], [0.198, 2.547, 23.103], [4.355, 0.708, 19.827], [8.068, 7.702, 22.068], [9.582, 0.582, 23.39], [0.538, -0.66, 19.329], [9.684, 4.264, 19.998], [10.318, 4.106, 15.904], [7.065, 9.495, 22.066], [2.848, 7.993, 18.024], [9.602, 4.373, 23.443], [0.833, 2.549, 17.828], [5.082, 7.55, 21.285], [7.148, 6.076, 21.052], [8.482, 1.981, 17.564], [3.628, 5.925, 22.784], [3.994, 9.683, 21.97], [0.852, 0.278, 11.931], [7.364, 8.602, 16.199], [6.806, 3.095, 17.826], [8.417, 0.424, 15.477], [9.888, -0.265, 17.604], [0.374, 9.432, 22.996], [7.548, 2.129, 11.001], [7.838, 0.913, 13.028], [3.361, 6.033, 13.987], [4.495, 6.645, 13.518], [3.327, 2.266, 16.783], [3.419, 7.136, 16.042], [5.97, 3.282, 14.138], [3.244, 5.968, 18.356], [9.815, 3.859, 14.676], [5.498, 6.174, 19.336], [5.942, 7.016, 17.418], [3.195, 5.935, 15.355], [4.013, 1.287, 13.75], [9.533, 0.848, 19.937], [9.633, 6.357, 16.1], [6.014, 1.078, 17.476], [7.933, 1.003, 11.671], [7.629, 9.015, 13.922], [10.414, 5.346, 16.546]]}, "run_times": ["melt and quench of 2 cells with the learned potential PET-MAD, 64 runs (163 atoms): 2,008 to 6,392 s each on 4 vCPUs (AMD EPYC, Intel Xeon).", "r²SCAN relaxation, 120 runs (163 atoms): 135 to 1,587 s each on 16 vCPUs (AMD EPYC, Intel Xeon).", "HSE06 single point, 3 runs (163 atoms): 745 to 1,022 s each on 16 vCPUs (Intel Xeon)."]}